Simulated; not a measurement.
{"formula": "Ti2AlC", "space_group": "P6_3/mmc", "property": "the optical frequencies, with the atoms that move in each", "method": {"name": "lattice dynamics at Γ, starting from the crystal as relaxed in LDA", "program": "our DFT code", "run_in": "LDA", "as_run": ["Our DFT code calculated the vibrations at Γ by perturbation theory in LDA, for the relaxed crystal."], "in_general": "The harmonic frequencies at the zone centre of the primitive cell are calculated in the ground state's own method and magnetic order, for a metal or an insulator. They leave out the longitudinal shift, anharmonicity and the rest of the zone, so they can't show that a crystal is stable. Against 15 or more crystals' measurements, r²SCAN's and HSE06's highest frequency was typically 2 or 3% off, more if soft. Our DFT code gives the force constants, or VASP the forces on displaced atoms, from which our own scripts take them. The scripts impose the crystal's symmetry and the acoustic sum rule, and find the modes."}, "notes": ["Our DFT code calculated the vibrations at Γ by perturbation theory in LDA, for the relaxed crystal."], "values": {"lowest_optical_vibration_at_Γ_in_cm⁻¹": 99, "highest_vibration_at_Γ_without_the_longitudinal_shift_in_cm⁻¹": 677}, "structure": {"cell": {"a": 3.015, "c": 13.511}, "sites": [["Ti", "4f", "1/3", "2/3", 0.5835], ["Al", "2c", "1/3", "2/3", 0.25], ["C", "2a", 0, 0, 0]], "relaxed_in": "LDA", "starting_structure": "a calculated one from the Materials Project"}, "notes_on_the_results": {"notes": ["Optical vibrations at Γ in cm⁻¹, each with the element that has the largest share of its kinetic energy: 99 (×2, 89% Ti), 152 (90% Ti), 152 (×2, 95% Al), 179 (×2, 80% Al), 259 (81% Al), 281 (×2, 95% Ti), 282 (×2, 100% Ti), 321 (80% Al), 374 (100% Ti), 406 (81% Ti), 623 (90% C), 630 (90% C), 677 (×2, 89% C), 677 (×2, 89% C).", "Each element's frequency in cm⁻¹, if one of its atoms moved in every primitive cell, all in step, with the other atoms held, as a root mean square over sites and directions: Ti 281, Al 213 and C 625. That leaves out the forces between an atom and its own copies, the nearest 3.0 Å away, so an atom that moved alone could be far faster. The root mean square of all the frequencies at Γ, with the three acoustic ones as zero, is 385 cm⁻¹."]}, "run_times": {"this_calculation": ["Our DFT code, LDA DFPT Γ-point phonons with their ground state (8 atoms, 1,024 k-points): 71 s on 16 vCPUs (Intel Xeon)."]}}